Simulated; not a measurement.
{"formula": "Bi25GaO39", "space_group": "P1", "property": "point defect", "of": {"defect": "interstitial Bi"}, "method": {"name": "DD-RSH-CAM supercell at one k-point, with the atoms held where r²SCAN left them after a search in PBEsol, and corrected for its size", "program": "VASP 6.6.1, with our DFT code for the band gap and the permittivities, and pydefect 0.10.1 for the correction"}, "notes": ["Charges from +3 to +1 were calculated, in a supercell of 130 atoms whose images lie 10.2 Å apart. There, at one mean-value k-point, away from Γ, VASP relaxed twelve defect structures with PBEsol, and then, with r²SCAN, the best at each charge that the defect held. A relaxation stops, often at its first step in the second functional, once it is predicted to gain under 4 meV more in the first or 8 meV in the second, and that gain is counted. One that runs out of steps may have up to 50 meV left. The size correction (after Kumagai and Oba) uses a static permittivity of 38 to 48 by axis.", "VASP then ran DD-RSH-CAM on four of the defect's structures and on the perfect cell, with the atoms held. Those are the states that were stable in r²SCAN or might become so, and the hybrid hasn't tested any other charge. The valence-band top is the perfect cell's highest level, moved by r²SCAN's step from its k-point to the true top, and the gap of 4.0 eV is DD-RSH-CAM's by our DFT code. These values leave out spin–orbit coupling, which narrows the ground state's gap by 0.26 eV. DD-RSH-CAM's share of exact exchange falls from 100% at short range to 17% at long range, which is the inverse of the crystal's electronic permittivity, and is half way between at 0.4 Å.", "The search stops at a charge of +3, though the defect has more electrons to lose. So a level may be missing where the Fermi level is low.", "But for a few atoms, the crystal's cell is nearly 2 copies of a smaller one. The smaller cell's bands and phonon branches are folded into this one's zone, so a gap may be direct, or a state or mode lie at Γ, only by that folding.", "Only its likeliest places were calculated, so a lower one may have been missed. Only the nearest neighbours are listed, so longer bonds may be left out.", "In our tests on nine oxides of Zn, Cd or main-group metals, DD-RSH-CAM's gap was always wider than the measured one, by 0.7 eV on average. So this gap may be too wide, and levels may lie nearer one edge or both than is given.", "The remaining notes are on the crystal's structure and ground state.", "With spin–orbit coupling a gap in r²SCAN is usually too narrow, so it needn't be nearer the real one than the gap without."], "caution": "Some of these results are doubtful; see the notes after them.", "values": {"host_band_gap_eV": 4.05, "stable_charges": null, "transition_levels": [{"charges": "+3/+1", "above_valence_band_eV": 3.06, "below_conduction_band_eV": 0.99}, {"charges": "+1/0", "above_valence_band_eV": null, "below_conduction_band_eV": null}]}, "structure": {"cell": {"a": 8.879, "b": 8.917, "c": 14.404, "alpha": 90.49, "beta": 90.35, "gamma": 109.78}, "sites": [["Bi", "1a", 0, 0, 0], ["Bi", "1a", -0.0093, 0.3274, 0.5182], ["Bi", "1a", 0.0312, 0.6745, 0.6737], ["Bi", "1a", 0.094, 0.6238, 0.9245], ["Bi", "1a", 0.1637, 0.8296, 0.1884], ["Bi", "1a", 0.2048, 0.1954, 0.3286], ["Bi", "1a", 0.2458, 0.0747, 0.5759], ["Bi", "1a", 0.2575, 0.734, 0.435], ["Bi", "1a", 0.2844, 0.4213, 0.7579], ["Bi", "1a", 0.3459, 0.0473, 0.8391], ["Bi", "1a", 0.3502, 0.3806, 0.0089], ["Bi", "1a", 0.4443, 0.594, 0.237], ["Bi", "1a", 0.4908, 0.8289, 0.6709], ["Bi", "1a", 0.4948, 0.4823, 0.5016], ["Bi", "1a", 0.5032, 0.8379, 0.0175], ["Bi", "1a", 0.5411, 0.1866, 0.167], ["Bi", "1a", 0.593, 0.1214, 0.4161], ["Bi", "1a", 0.6543, 0.3284, 0.6891], ["Bi", "1a", 0.7102, 0.6765, 0.8521], ["Bi", "1a", 0.7547, 0.257, 0.9379], ["Bi", "1a", 0.7982, 0.9295, 0.247], ["Bi", "1a", 0.8206, 0.867, 0.5095], ["Bi", "1a", 0.8438, 0.5477, 0.3373], ["Bi", "1a", 0.9154, 0.0828, 0.7451], ["Bi", "1a", 0.9961, 0.3606, 0.1574], ["Ga", "1a", 0.7668, 0.6047, 0.0902], ["O", "1a", 0.0086, 0.1058, 0.2107], ["O", "1a", 0.0166, 0.6088, 0.4567], ["O", "1a", 0.09, 0.3192, 0.0326], ["O", "1a", 0.1558, 1.0021, 0.7067], ["O", "1a", 0.1846, 0.6669, 0.7815], ["O", "1a", 0.1971, 0.1494, 0.9042], ["O", "1a", 0.211, 0.6635, 0.2725], ["O", "1a", 0.2583, 0.7239, 0.5929], ["O", "1a", 0.2652, 0.8326, 0.9738], ["O", "1a", 0.274, 0.3154, 0.5927], ["O", "1a", 0.2945, 0.357, 0.2209], ["O", "1a", 0.3094, 0.035, 0.2794], ["O", "1a", 0.3195, 0.5284, 0.4202], ["O", "1a", 0.3334, 0.5278, 0.9015], ["O", "1a", 0.3853, 0.6059, 0.0924], ["O", "1a", 0.4484, 0.2858, 0.4044], ["O", "1a", 0.4572, 0.2952, 0.7886], ["O", "1a", 0.4773, 0.9274, 0.148], ["O", "1a", 0.4813, 0.0995, 0.604], ["O", "1a", 0.4893, 0.5909, 0.7082], ["O", "1a", 0.52, 0.1123, 0.9623], ["O", "1a", 0.5749, 0.8025, 0.537], ["O", "1a", 0.652, 0.5077, 0.1947], ["O", "1a", 0.6656, 0.5053, 0.9823], ["O", "1a", 0.6897, 0.6434, 0.404], ["O", "1a", 0.688, 0.1842, 0.2799], ["O", "1a", 0.7022, 0.1613, 0.7723], ["O", "1a", 0.7578, 0.3299, 0.4711], ["O", "1a", 0.7689, 0.2241, 0.0926], ["O", "1a", 0.7829, 0.819, 0.0941], ["O", "1a", 0.7695, 0.8501, 0.7222], ["O", "1a", 0.8127, 0.5292, 0.7844], ["O", "1a", 0.8247, 0.0418, 0.919], ["O", "1a", 0.8202, 0.0214, 0.4028], ["O", "1a", 0.8837, 0.0989, 0.5922], ["O", "1a", 0.9582, 0.7959, 0.2854], ["O", "1a", 0.9575, 0.7942, 0.9038], ["O", "1a", 0.9662, 0.4203, 0.6475], ["O", "1a", 0.972, 0.5912, 0.0987]], "relaxed_in": "r²SCAN", "starting_structure": "a calculated one from the Materials Project"}, "ground_state": {"method": "r²SCAN", "program": "our DFT code", "energy_above_hull_meV_per_atom": 3, "magnetic_order": "none"}, "notes_on_the_results": {"notes": ["The study in r²SCAN has these doubts. No charge more negative than +1 was calculated. The defect may rearrange again to take more carriers, so which of those are stable isn't known. The hybrid ran only on its structures, so a level beside a charge of 0 isn't settled here either.", "As the Fermi level rises through the gap, the defect's charge seems to go from +3 to +1, then 0. (+3/+1) lies 3.06 eV above the valence-band top and 0.99 eV below the conduction-band bottom. It takes more than one electron at once (negative U), and there the charge +2 lies 0.35 eV higher. (+1/0) isn't settled: at a charge of 0, its electron might trap itself in so polar a crystal, and no distortion that would trap it was calculated. It isn't known whether the defect can turn negative.", "Counting from the valence-band top, the study from r²SCAN's energies, in HSE06's gap of 3.4 eV, has (+3/+1) at 2.56 eV; (+1/0) not settled. That puts (+3/+1) 0.86 eV below HSE06's conduction-band bottom. Not all of that study's levels are settled.", "At a charge of +3, it has 4 O at 2.10 to 2.30 Å. At a charge of +1, it has 3 O at 2.14 to 2.56 Å, and one Bi atom has moved 1.2 Å away from it.", "At a charge of +3, DD-RSH-CAM leaves a force of 0.9 eV/Å, net of any in the perfect cell, on an atom, so that state might gain up to some tenths of an eV by relaxing.", "The remaining notes are on the crystal's structure and ground state.", "The ground state's band edges weren't searched for again with spin–orbit coupling, so its gap with that may be too wide.", "Without spin–orbit coupling, a wide gap in r²SCAN of an oxide of Bi is typically within about 10% of the measured edge of absorption."], "on_the_method": {"known_error": "This sort of defect wasn't checked systematically, but donors' levels deeper than 0.1 eV were 0.4 eV from measured ones on average, and anion vacancies' 0.2 eV."}}, "run_times": {"this_property": ["Our DFT code, r²SCAN DFPT permittivity and Born charges with their ground state (65 atoms, 18 k-points, further k-points of its own for the field's response): 10 s on one H100 GPU.", "Our DFT code, RPA@r²SCAN dielectric matrix at one q-point with its ground state (65 atoms, 1 k-point, 4,476 empty bands, 100 eV screening cutoff): 7.5 min on 16 vCPUs (AMD EPYC).", "Our DFT code, DD-RSH-CAM single point (65 atoms, 6 k-points): 8.8 min on 32 vCPUs (AMD EPYC).", "Our DFT code, DD-RSH-CAM's screened stand-in single point with band energies (65 atoms, 6 k-points, bands at 1 k-point): 14 min on 32 vCPUs (AMD EPYC).", "Our DFT code, r²SCAN single point (65 atoms, 12 k-points): 31 s on 16 vCPUs (AMD EPYC).", "Our DFT code, HSE06 single point with band energies (65 atoms, 6 k-points, bands at 1 k-point): 9.2 min on 32 vCPUs (AMD EPYC).", "Our DFT code, r²SCAN single point with band energies (65 atoms, 18 k-points, bands at 4 k-points): 32 s on 16 vCPUs (AMD EPYC).", "Our DFT code, r²SCAN DFPT Γ-point phonons, permittivity and Born charges with their ground state (65 atoms, 18 k-points, further k-points of its own for the field's response): 2.3 h on 16 vCPUs (AMD EPYC).", "pydefect, finite-size charge corrections, 26 runs: 2 to 18 s each on 4 vCPUs (AMD EPYC), summing to 2.0 min.", "Its runs, timed or not, include those on the perfect crystal, and the semilocal search for the defect's structures."]}}